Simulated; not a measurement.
{"formula": "CoS2", "space_group": "Pa-3", "property": "a structure, formation energy and energy above competing phases from up to four learned potentials", "method": {"name": "a look by learned potentials, starting from the crystal as relaxed in r²SCAN", "program": "UPET 0.3.1; MACE 0.3.16; ASE 3.30", "run_in": "the learned potential PET-OMATPES", "as_run": ["Learned potentials relaxed the crystal again, with its symmetry kept, so the structure and all values here come from their relaxations and not from DFT's. They give no moments and no gap. This is PET-OMATPES's structure."], "in_general": "Up to four learned potentials, and not DFT, relax the crystal, its elements and its likeliest competing phases: PET-MAD 1.6 and PET-OMATPES, which learned r²SCAN, and PET-OMat and MACE-MPA-0, which learned PBE. The first that suits it gives the values. None has dispersion or tells magnetic orders apart. For nine in ten dense, nonmagnetic crystals, volume was within 1% of r²SCAN's, and energy above competing phases within 25 meV per atom. ASE relaxes each structure, and our own scripts compare their energies. A gas is taken as a solid, with a fixed correction to r²SCAN's gas in the potentials that learned that functional.", "caveats": ["In our tests against r²SCAN, PET-OMATPES's formation energies were typically 0.1 eV too low for each Co (with a scatter of 0.1).", "The ground state's runs didn't search the filling of the open d or f shell, so a state of lower energy, perhaps with a gap, may have been missed."]}, "notes": ["potential | learned from | space group | volume (Å³ per atom) | formation energy (eV per atom) | height above the lowest mixture (meV per atom) | height above the formula's lowest other listed structure (meV per atom)", "In our tests against r²SCAN, PET-OMATPES's formation energies were typically 0.1 eV too low for each Co (with a scatter of 0.1).", "Fixed settings of the potentials' relaxations of a crystal and its competing phases, unless a run says otherwise: BFGS moves the atoms and the cell together, in steps of up to 0.15 Å, until the forces are under 0.003 eV/Å or ten energies in a row lie within 0.04 meV per atom. It stops after 300 steps, or fewer in a cell of over 20 atoms, and has then settled only if its energy moved by under 2 meV per atom in the last fifth of those steps."], "structure": {"cell": {"a": 5.527}, "sites": [["Co", "4a", 0, 0, 0], ["S", "8c", 0.3904, 0.3904, 0.3904]], "relaxed_in": "r²SCAN", "starting_structure": "a measured one from the Crystallography Open Database"}, "values": {"volume_in_a_learned_potential_at_its_own_relaxed_structure_in_Å³_per_atom": 14.08, "formation_energy_in_a_learned_potential_at_its_own_relaxed_structures_in_eV_per_atom": -0.455, "energy_above_competing_phases_in_a_learned_potential_at_its_own_relaxed_structures_in_meV_per_atom": -36}, "notes_on_the_results": {"notes": ["Learned potentials relaxed the crystal again, with its symmetry kept, so the structure and all values here come from their relaxations and not from DFT's. They give no moments and no gap. This is PET-OMATPES's structure.", "Relaxed CoS₂: space group Pa-3, 12 atoms in the primitive cell, 14.08 Å³ per atom, 4.84 g/cm³", "{\"group\": \"Pa-3\", \"cell\": {\"a\": 5.528}, \"sites\": [[\"Co\", \"4a\", 0, 0, 0], [\"S\", \"8c\", 0.3911, 0.3911, 0.3911]]}", "Neighbours: Co has 6 S at 2.32 Å [CoS₆ octahedron, angles 86 to 94°]. S has 1 S at 2.08 Å and 3 Co at 2.32 Å. The shortest Co–Co distance is 3.91 Å.", "PET-OMATPES | r²SCAN | Pa-3 | 14.08 | −0.455 | −36 | −8", "PET-OMat | PBE | Pa-3 | 13.96 | −0.342 | 3 | 15", "MACE-MPA-0 | PBE | Pa-3 | 13.55 | −0.345 | −7 | 5", "Each potential's energies are on its own scale. It relaxed the elements too, and the listed phases that were likeliest to compete: 4 compounds of other formulas and 2 other structures of this formula. In PET-OMATPES the energy above these competing phases is −36 meV per atom, which is the height above the mixture.", "PET-MAD is left out, since it learned from calculations without spin. Given the above, the following numbers count as no result, and can be far off. PET-MAD gave a volume of 13.70 Å³ per atom, a formation energy of −0.537 eV per atom, a height of 47 meV per atom above the lowest mixture and a height of 57 meV per atom above the formula's lowest other listed structure.", "In PET-OMATPES, the lowest mixture is 61% Co₃S₈ (structure by analogy, space group R-3) and 39% Co₃S₄ (from the Materials Project, space group Fd-3m), by atoms. In PET-OMat and PET-MAD, it is 52% Co₃S₈ (structure by analogy, space group R-3) and 48% Co₂S₃ (from the Materials Project, space group R-3c), by atoms. In MACE-MPA-0, it is 78% Co₃S₄ (from the Materials Project, space group Fd-3m) and 22% elemental S (space group Fddd), by atoms. In PET-OMATPES and MACE-MPA-0, the formula's lowest other listed structure is CoS₂ (structure by analogy, space group Pnnm, relaxed from P2_1/c). In PET-OMat and PET-MAD, it is CoS₂ (structure by analogy, space group Pnma).", "Relaxing the crystal took 6 steps in PET-OMATPES (from PET-OMat's result), 6 steps in PET-OMat and 6 steps in MACE-MPA-0."]}, "run_times": {"this_calculation": ["The learned potentials MACE-MPA-0, PET-MAD, PET-OMat and PET-OMATPES, relaxation in each, 12 runs: from 15 s (2 atoms) to 1.9 min (32 atoms) on 4 vCPUs (AMD EPYC), summing to 7.1 min."]}}